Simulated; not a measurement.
{"series": "Ions by the loss of vinyl from Sn(vinyl)ₙ, in the gas", "what_changes": "the number of vinyl ligands, n", "about": "These values are gathered from the members' own records, and the series may have further members that aren't given here. A pair of members is compared in the methods that have both. The methods disagree on it if two put it in opposite orders, each by more than any stated margin, and it's otherwise too close to tell if one is within that margin. Signs are counted likewise. A percentage is null where the mean size is within the margin. Agreement between methods doesn't show that they're right.", "quantities": [{"quantity": "the threshold at 0 K of dissociative attachment, with the electron on what is lost, in eV", "methods_and_checks": ["A threshold is the least energy that an electron has to bring for the parts at rest, with no barrier or resonance calculated, and a negative one means that the step gives out energy. Single points in PySCF, in a triple-zeta basis with diffuse functions (quadruple zeta for CCSD(T)), on ωB97X-D3(BJ) structures, with a shared spin–orbit shift and, unless the value is vertical, zero-point energy. A member may never have been made. Each ion has the lowest form that any start reached. Other isomers weren't searched for, and may lie lower. Thresholds of attachment aren't checked against measurements."], "members": [{"member": "e⁻ + Sn(vinyl) → Sn + C2H3⁻", "note": "One determinant may give only part of the spin–orbit lowering of the free Sn, so thresholds that produce it may be too high.", "ωB97M-V": 1.95, "PBE0-D3(BJ)": 2.09, "r²SCAN-D4": 2.04, "B2GP-PLYP-D3(BJ)": 2.09, "CCSD(T)": 1.96}, {"member": "e⁻ + Sn(vinyl)2 → Sn(vinyl) + C2H3⁻", "ωB97M-V": 2.1, "PBE0-D3(BJ)": 2.2, "r²SCAN-D4": 2.13, "B2GP-PLYP-D3(BJ)": 2.23, "CCSD(T)": 2.15}, {"member": "e⁻ + Sn(vinyl)3 → Sn(vinyl)2 + C2H3⁻", "ωB97M-V": 1.15, "PBE0-D3(BJ)": 1.33, "r²SCAN-D4": 1.33, "B2GP-PLYP-D3(BJ)": 1.2, "CCSD(T)": 1.2}, {"member": "e⁻ + Sn(vinyl)4 → Sn(vinyl)3 + C2H3⁻", "ωB97M-V": 2.57, "PBE0-D3(BJ)": 2.61, "r²SCAN-D4": 2.45, "B2GP-PLYP-D3(BJ)": 2.67}], "agreement": {"margin": 0.05, "all methods": {"on_each_member's_sign": {"agree": 4, "disagree": 0}, "on_each_pair's_order": {"agree": 6, "disagree": 0}}, "PBE0-D3(BJ) against ωB97M-V": {"on_each_member's_sign": {"agree": 4, "disagree": 0}, "on_each_pair's_order": {"agree": 6, "disagree": 0}, "mean_difference": 0.115, "mean_absolute_difference_as_percent_of_the_mean_size": 5.9, "mean_absolute_difference_in_changes_between_members_as_percent_of_their_mean_size": 10.4}, "r²SCAN-D4 against ωB97M-V": {"on_each_member's_sign": {"agree": 4, "disagree": 0}, "on_each_pair's_order": {"agree": 6, "disagree": 0}, "mean_difference": 0.045, "mean_absolute_difference_as_percent_of_the_mean_size": 5.4, "mean_absolute_difference_in_changes_between_members_as_percent_of_their_mean_size": 21.8}, "B2GP-PLYP-D3(BJ) against ωB97M-V": {"on_each_member's_sign": {"agree": 4, "disagree": 0}, "on_each_pair's_order": {"agree": 6, "disagree": 0}, "mean_difference": 0.105, "mean_absolute_difference_as_percent_of_the_mean_size": 5.4, "mean_absolute_difference_in_changes_between_members_as_percent_of_their_mean_size": 6.8}, "CCSD(T) against ωB97M-V": {"on_each_member's_sign": {"agree": 3, "disagree": 0}, "on_each_pair's_order": {"agree": 3, "disagree": 0}, "mean_difference": 0.0367, "mean_absolute_difference_as_percent_of_the_mean_size": 2.1, "mean_absolute_difference_in_changes_between_members_as_percent_of_their_mean_size": 4.2}}}, {"quantity": "the threshold at 0 K of dissociative ionisation, in eV", "methods_and_checks": ["A threshold is the least energy that an electron has to bring for the parts at rest, with no barrier or resonance calculated, and a negative one means that the step gives out energy. Single points in PySCF, in a triple-zeta basis with diffuse functions (quadruple zeta for CCSD(T)), on ωB97X-D3(BJ) structures, with a shared spin–orbit shift and, unless the value is vertical, zero-point energy. A member may never have been made. Each ion has the lowest form that any start reached. Other isomers weren't searched for, and may lie lower. The check that follows covers only the members that are marked as within it. On 16 measured thresholds of dissociative ionisation (of halomethanes, three hydrides and three carbonyls), ωB97M-V is off by a mean of 0.25 eV (2.1%), which passes the limit of 3% that was set beforehand, as do its trends."], "members": [{"member": "e⁻ + Sn(vinyl) → Sn⁺ + C2H3 + 2 e⁻", "ωB97M-V": 9.69, "PBE0-D3(BJ)": 9.76, "r²SCAN-D4": 9.76, "B2GP-PLYP-D3(BJ)": 9.75, "CCSD(T)": 9.76}, {"member": "e⁻ + Sn(vinyl)2 → Sn(vinyl)⁺ + C2H3 + 2 e⁻", "ωB97M-V": 9.49, "PBE0-D3(BJ)": 9.46, "r²SCAN-D4": 9.4, "B2GP-PLYP-D3(BJ)": 9.51, "CCSD(T)": 9.55}, {"member": "e⁻ + Sn(vinyl)3 → Sn(vinyl)2⁺ + C2H3 + 2 e⁻", "ωB97M-V": 9.58, "PBE0-D3(BJ)": 9.47, "r²SCAN-D4": 9.38, "B2GP-PLYP-D3(BJ)": 9.54, "CCSD(T)": 9.7}, {"member": "e⁻ + Sn(vinyl)4 → Sn(vinyl)3⁺ + C2H3 + 2 e⁻", "ωB97M-V": 9.45, "PBE0-D3(BJ)": 9.3, "r²SCAN-D4": 9.18, "B2GP-PLYP-D3(BJ)": 9.41}], "agreement": {"margin": 0.05, "all methods": {"on_each_member's_sign": {"agree": 4, "disagree": 0}, "on_each_pair's_order": {"agree": 4, "disagree": 0, "too_close_to_tell": 2}}, "PBE0-D3(BJ) against ωB97M-V": {"on_each_member's_sign": {"agree": 4, "disagree": 0}, "on_each_pair's_order": {"agree": 4, "disagree": 0, "too_close_to_tell": 2}, "mean_difference": -0.055, "mean_absolute_difference_as_percent_of_the_mean_size": 0.9, "mean_absolute_difference_in_changes_between_members_as_percent_of_their_mean_size": 91.4}, "r²SCAN-D4 against ωB97M-V": {"on_each_member's_sign": {"agree": 4, "disagree": 0}, "on_each_pair's_order": {"agree": 4, "disagree": 0, "too_close_to_tell": 2}, "mean_difference": -0.122, "mean_absolute_difference_as_percent_of_the_mean_size": 1.6, "mean_absolute_difference_in_changes_between_members_as_percent_of_their_mean_size": 139.5}, "B2GP-PLYP-D3(BJ) against ωB97M-V": {"on_each_member's_sign": {"agree": 4, "disagree": 0}, "on_each_pair's_order": {"agree": 4, "disagree": 0, "too_close_to_tell": 2}, "mean_difference": 0.0, "mean_absolute_difference_as_percent_of_the_mean_size": 0.4, "mean_absolute_difference_in_changes_between_members_as_percent_of_their_mean_size": 44.4}, "CCSD(T) against ωB97M-V": {"on_each_member's_sign": {"agree": 3, "disagree": 0}, "on_each_pair's_order": {"agree": 3, "disagree": 0}, "mean_difference": 0.0833, "mean_absolute_difference_as_percent_of_the_mean_size": 0.9, "mean_absolute_difference_in_changes_between_members_as_percent_of_their_mean_size": 30.0}}}, {"quantity": "the threshold at 0 K of dissociative attachment, with the electron on what remains, in eV", "methods_and_checks": ["A threshold is the least energy that an electron has to bring for the parts at rest, with no barrier or resonance calculated, and a negative one means that the step gives out energy. Single points in PySCF, in a triple-zeta basis with diffuse functions (quadruple zeta for CCSD(T)), on ωB97X-D3(BJ) structures, with a shared spin–orbit shift and, unless the value is vertical, zero-point energy. A member may never have been made. Each ion has the lowest form that any start reached. Other isomers weren't searched for, and may lie lower. Thresholds of attachment aren't checked against measurements."], "members": [{"member": "e⁻ + Sn(vinyl) → Sn⁻ + C2H3", "ωB97M-V": 1.54, "PBE0-D3(BJ)": 1.36, "r²SCAN-D4": 1.14, "B2GP-PLYP-D3(BJ)": 1.57, "CCSD(T)": 1.39}, {"member": "e⁻ + Sn(vinyl)2 → Sn(vinyl)⁻ + C2H3", "ωB97M-V": 1.81, "PBE0-D3(BJ)": 1.61, "r²SCAN-D4": 1.36, "B2GP-PLYP-D3(BJ)": 1.84, "CCSD(T)": 1.73}, {"member": "e⁻ + Sn(vinyl)3 → Sn(vinyl)2⁻ + C2H3", "ωB97M-V": 0.83, "PBE0-D3(BJ)": 0.75, "r²SCAN-D4": 0.55, "B2GP-PLYP-D3(BJ)": 0.83, "CCSD(T)": 0.82}, {"member": "e⁻ + Sn(vinyl)4 → Sn(vinyl)3⁻ + C2H3", "ωB97M-V": 1.29, "PBE0-D3(BJ)": 1.26, "r²SCAN-D4": 1.01, "B2GP-PLYP-D3(BJ)": 1.3}], "agreement": {"margin": 0.05, "all methods": {"on_each_member's_sign": {"agree": 4, "disagree": 0}, "on_each_pair's_order": {"agree": 6, "disagree": 0}}, "PBE0-D3(BJ) against ωB97M-V": {"on_each_member's_sign": {"agree": 4, "disagree": 0}, "on_each_pair's_order": {"agree": 6, "disagree": 0}, "mean_difference": -0.122, "mean_absolute_difference_as_percent_of_the_mean_size": 9.0, "mean_absolute_difference_in_changes_between_members_as_percent_of_their_mean_size": 19.1}, "r²SCAN-D4 against ωB97M-V": {"on_each_member's_sign": {"agree": 4, "disagree": 0}, "on_each_pair's_order": {"agree": 6, "disagree": 0}, "mean_difference": -0.353, "mean_absolute_difference_as_percent_of_the_mean_size": 25.8, "mean_absolute_difference_in_changes_between_members_as_percent_of_their_mean_size": 19.7}, "B2GP-PLYP-D3(BJ) against ωB97M-V": {"on_each_member's_sign": {"agree": 4, "disagree": 0}, "on_each_pair's_order": {"agree": 6, "disagree": 0}, "mean_difference": 0.0175, "mean_absolute_difference_as_percent_of_the_mean_size": 1.3, "mean_absolute_difference_in_changes_between_members_as_percent_of_their_mean_size": 3.4}, "CCSD(T) against ωB97M-V": {"on_each_member's_sign": {"agree": 3, "disagree": 0}, "on_each_pair's_order": {"agree": 3, "disagree": 0}, "mean_difference": -0.08, "mean_absolute_difference_as_percent_of_the_mean_size": 5.7, "mean_absolute_difference_in_changes_between_members_as_percent_of_their_mean_size": 14.3}}}]}